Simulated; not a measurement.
{"formula": "Ba3Ga4Sn4", "space_group": "Immm", "property": "Bader charges", "method": {"name": "r²SCAN, with Bader's analysis of the density", "program": "our DFT code", "known_error": "In our tests on over 100 crystals, our DFT code's and VASP's mean charges of an element differed by 0.01 e in the median, and by about 0.3 e at most, in perchlorates, where our DFT code's match a calculation with all the electrons."}, "notes": ["Sites are numbered by element in the order of the structure's list, and are given only where an element's atoms differ by 0.05 e or more.", "A Bader charge is not an oxidation state: in a salt it's usually smaller, and in an alloy it also counts how the atoms share the space.", "Our own script averages the atoms' charges, and gives any maximum of the density on a bond between two like atoms of a non-metal or metalloid to those atoms.", "Electrons between the atoms, as in an electride, count as an atom's unless the density has a maximum there.", "The values leave out spin–orbit coupling."], "values": {"mean_charges_e": {"Ba": 1.24, "Ga": -0.37, "Sn": -0.56}, "charges_of_unlike_sites_e": {"Ga1": -0.5, "Ga2": -0.24, "Sn1": -0.32, "Sn2": -0.8}, "mean_basin_volumes_Å3": {"Ba": 30.0, "Ga": 25.6, "Sn": 33.8}}, "structure": {"cell": {"a": 4.675, "b": 5.267, "c": 26.599}, "sites": [["Ba", "2a", 0, 0, 0], ["Ba", "4j", 0.5, 0, 0.1445], ["Ga", "4i", 0, 0, 0.4543], ["Ga", "4j", 0.5, 0, 0.302], ["Sn", "4i", 0, 0, 0.2474], ["Sn", "4j", 0.5, 0, 0.4033]], "relaxed_in": "r²SCAN", "starting_structure": "a calculated one from the Alexandria database"}, "ground_state": {"method": "r²SCAN", "program": "our DFT code", "energy_above_hull_meV_per_atom": 59, "magnetic_order": "none"}, "run_times": {"this_property": ["Our DFT code, r²SCAN single point with Bader charges (11 atoms, 288 k-points): 17 s on 16 vCPUs (AMD EPYC)."]}}